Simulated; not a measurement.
{"film": "amorphous SiO₂", "guest": "Cu", "charge": "0", "method": "Plane-wave PAW DFT in our DFT code, at Γ, in fixed periodic cells with one added atom of the guest. Many starts were proposed by a learned potential, and r²SCAN found every structure here, with a cutoff of 330 eV, coarse grids and a held total spin. Energies are single points at those structures, with a free spin and the program's search for lower electronic states, in r²SCAN, r²SCAN+rVV10 and PBEsol at 570 eV, and in HSE06 and DD-PBE0 at 510 eV. (The cutoffs are smooth, and the program's warnings quote their upper ends, 10% higher.) Another method may prefer another site, spin or path than r²SCAN's. DD-PBE0 is PBE0 with 1/ε∞ of exact exchange, here 0.47. A full shell with a wide gap was tested for a magnetic state only in r²SCAN. There is no spin–orbit coupling, and no thermal or zero-point term. A cell's highest filled and lowest empty Kohn–Sham levels are given where they lie at the guest, shifted for its images, which can put them outside the gap.", "cells": "The film is modelled by 6 periodic cells, with no surface, which were chosen from 12 for a low energy, a wide gap and few dangling bonds. First the learned potential PET-MAD-S 1.6 quenched them from the melt at a median rate of about 80 K/ps, with springs to keep hot anions from pairing. r²SCAN, in an earlier build of our DFT code, then aged each by keeping whichever of over 100 local disturbances lowered it, and r²SCAN+rVV10 relaxed it to zero stress. This record uses 4 of them.", "check_against_measurements": "This film and charge haven't been checked. In the method's main check, which it missed, singly charged ions' barriers in SiO₂ and As₂Se₃ were about a quarter too low. Six looser comparisons were from 56% too low to 31% too high, and four disputed or doubtful measurements were missed by factors of 2 to 9.", "known_errors": "Cells' barriers scatter by a median 21% of their mean. A missed chain leaves a barrier too high, and a missed site too low. Searched twice as hard from another seed, 11 barriers under 2.8 eV moved by a mean of 7% (37% at worst). Higher ones are usually too high: 11 moved by a mean of 12% (39% at worst), mostly downwards. The RPA, at r²SCAN's structures, differed from 113 full shells' barriers by a mean of 4%, and VASP's r²SCAN from 14 barriers by 1%. In cells four times as large, 9 barriers at charge +1 moved by a mean of 1.4%, and 3 other saddles weren't found again. Real films have rarer and deeper traps, and other defects, than a few small cells do.", "film_alone": {"atoms_in_a_cell": {"O": 72, "Si": 36}, "density_g_per_cm3": 2.24, "r²SCAN_permittivity_at_Γ_as_a_median_of_three_cells": {"static": 3.82, "optical": 2.14}, "gap_at_Γ_eV": {"r²SCAN": 6.39, "r²SCAN+rVV10": 6.27, "PBEsol": 5.66, "HSE06": 7.5, "DD-PBE0": 10.58}}, "definitions": "A cell's barrier is the highest top on the lowest chain of hops found that takes the guest from its lowest site to a site at least 10 Å away, and counts from the lowest site. The search, in r²SCAN, pulled the guest from the low sites in many directions, ran elastic bands between some of them, converged the saddles that mattered, and relaxed to both sides of each. The other methods were run only at the first site and r²SCAN's one or two highest tops, so they can miss their own highest. It's that atom's own barrier, with no field and no other defect. The charge is the whole cell's, and the barrier has no correction for its images. The film's strain energy is that of its atoms as they stand, with the guest taken away, over the untouched film. Its lasting change compares the last site with the first, each emptied and relaxed. Two of the film's atoms count as bonded up to 0.33 Å over their covalent radii's sum, unless both are Si, Ge, B or P and they share two or more N, O or C neighbours. A bond is listed as broken or made only if their distance also changes by over 0.5 Å, and a metal's contacts with metals, Si or Ge aren't listed.", "this_charge's_mean_energy_over_the_stablest_at_mid-gap_eV": {"r²SCAN": 1.35, "HSE06": 1.86}, "methods_spread_percent_of_r²SCAN's": 22, "methods_agree_on_the_cells'_order": false, "rates": {"about": "log₁₀ of the rate a second of such a move, from each method's mean barrier, with an assumed prefactor of 10¹³ a second, no field, and the film and the charge unchanged. An error of 0.2 eV is 1.5 powers of ten at 400 °C.", "100 °C": {"r²SCAN": 5.0, "r²SCAN+rVV10": 5.2, "PBEsol": 6.8, "HSE06": 6.1, "DD-PBE0": 5.6, "r²SCAN's_slowest_and_fastest_cells": [1.9, 6.8]}, "400 °C": {"r²SCAN": 8.6, "r²SCAN+rVV10": 8.7, "PBEsol": 9.6, "HSE06": 9.2, "DD-PBE0": 8.9, "r²SCAN's_slowest_and_fastest_cells": [6.9, 9.6]}}, "by_cell": {"cell 1": {"search": "169 pulls and 5 bands met 48 sites and 8 converged saddles, in 4,283 force calls, of which the last 3,673 gained little or nothing.", "r²SCAN": {"lowest_site": {"film's_bonds_changed": "none", "neighbours_Å": "O 2.23", "guest's_Bader_charge_e": 0.09, "cell's_moment_μB": 1.0, "guest's_Hirshfeld_moment_μB": 0.7, "highest_filled_level": {"over_the_film's_valence_edge_eV": 4.1, "share_on_the_guest": 0.73}, "lowest_empty_level": {"over_the_film's_valence_edge_eV": 5.44, "share_on_the_guest": 0.6}, "film's_strain_energy_eV": 0.05, "atoms_within_3.6_Å_of_the_guest_xyz": "O 1.40 1.72 -0.25; O 1.33 1.28 2.24; O 0.84 1.18 -2.87; Si 1.71 2.03 -1.82; Si 1.85 2.39 1.19; O 3.36 -1.16 0.49"}, "highest_top": {"distance_from_the_lowest_site_Å": 6.7, "film's_bonds_changed_since_then": "none", "neighbours_Å": "O 2.17, Si 2.37", "guest's_Bader_charge_e": 0.27, "cell's_moment_μB": 1.0, "guest's_Hirshfeld_moment_μB": 0.44, "highest_filled_level": {"over_the_film's_valence_edge_eV": 3.7, "share_on_the_guest": 0.5}, "lowest_empty_level": {"over_the_film's_valence_edge_eV": 4.73, "share_on_the_guest": 0.49}, "film's_strain_energy_eV": 1.16, "atoms_within_3.6_Å_of_the_guest_xyz": "O -1.76 0.73 1.04; Si -0.61 2.07 0.96; O 1.89 -1.97 0.21; O 2.74 0.41 -0.23; O 0.72 2.81 0.28; O -0.69 -1.01 2.69; O 0.20 0.81 -2.83; Si 2.67 -1.07 -0.89; Si -2.09 -0.30 2.26; O 1.85 -1.11 -2.28; O -0.24 2.13 2.53"}, "hops": [{"top_eV": 0.19, "top_is": "the highest point of a pull or a band, as no saddle converged", "neighbours_at_the_top_Å": "O 2.16", "next_site_eV": 0.03, "neighbours_there_Å": "O 2.15", "guest_moves_Å": 5.2, "film's_largest_move_Å": 0.1, "lesser_sites_passed": 1}, {"top_eV": 0.21, "neighbours_at_the_top_Å": "O 2.44, O 2.53", "next_site_eV": 0.04, "neighbours_there_Å": "O 2.26", "guest_moves_Å": 5.8, "film's_largest_move_Å": 0.1, "lesser_sites_passed": 1}, {"top_eV": 0.14, "neighbours_at_the_top_Å": "none (the nearest is O at 2.68)", "next_site_eV": -0.01, "neighbours_there_Å": "O 2.15", "guest_moves_Å": 1.5, "film's_largest_move_Å": 0.1, "lesser_sites_passed": 2}, {"top_eV": 0.46, "neighbours_at_the_top_Å": "O 2.17, Si 2.37", "next_site_eV": 0.11, "neighbours_there_Å": "O 1.82, O 2.13, Si 2.26", "guest_moves_Å": 4.4, "film's_largest_move_Å": 1.2, "lesser_sites_passed": 1}, {"top_eV": 0.45, "neighbours_at_the_top_Å": "O 2.10, O 2.54", "next_site_eV": 0.07, "neighbours_there_Å": "O 2.51", "guest_moves_Å": 1.8, "film's_largest_move_Å": 1.3}, {"top_eV": 0.13, "top_is": "a site with next to no barrier beside it", "neighbours_at_the_top_Å": "O 2.23", "next_site_eV": 0.13, "neighbours_there_Å": "O 2.23", "guest_moves_Å": 3.0, "film's_largest_move_Å": 0.2, "lesser_sites_passed": 1}], "film's_bonds_changed_at_the_end": "none", "lasting_change_in_the_film_eV": 0.0}}, "cell 3": {"search": "187 pulls and 10 bands met 50 sites and 15 converged saddles, in 4,619 force calls, of which the last 3,670 gained little or nothing.", "r²SCAN": {"lowest_site": {"film's_bonds_changed": {"broken": {"Si–O": 1}}, "neighbours_Å": "O 1.83, O 2.15, Si 2.23", "guest's_Bader_charge_e": 0.5, "cell's_moment_μB": 1.0, "guest's_Hirshfeld_moment_μB": 0.51, "highest_filled_level": {"over_the_film's_valence_edge_eV": 2.75, "share_on_the_guest": 0.43}, "lowest_empty_level": {"over_the_film's_valence_edge_eV": 4.04, "share_on_the_guest": 0.52}, "film's_strain_energy_eV": 4.72, "atoms_within_3.6_Å_of_the_guest_xyz": "O 0.07 -1.61 0.87; O -1.59 -0.32 -1.42; Si 1.95 0.51 0.94; O 0.53 0.84 -2.43; Si -0.80 0.00 -2.85; O 3.01 -0.27 -0.07; Si -0.56 -1.87 2.31; O 2.10 -0.02 2.47; O 1.19 2.94 -0.97; O 2.41 2.07 1.13; Si -3.15 -0.86 -1.29; Si 0.74 2.48 -2.42"}, "highest_top": {"distance_from_the_lowest_site_Å": 4.4, "film's_bonds_changed_since_then": {"made": {"Si–O": 1}}, "neighbours_Å": "O 2.18, Si 2.65", "guest's_Bader_charge_e": 0.22, "cell's_moment_μB": 1.0, "guest's_Hirshfeld_moment_μB": 0.5, "highest_filled_level": {"over_the_film's_valence_edge_eV": 4.14, "share_on_the_guest": 0.55}, "lowest_empty_level": {"over_the_film's_valence_edge_eV": 5.32, "share_on_the_guest": 0.47}, "film's_strain_energy_eV": 0.54, "atoms_within_3.6_Å_of_the_guest_xyz": "O -0.26 0.44 2.12; O 0.72 -2.10 -1.41; Si 1.41 -0.78 -2.10; O 2.00 0.68 -1.62; O 0.30 2.56 0.92; Si -0.15 2.07 2.36; O 0.00 -2.18 2.28; Si -0.08 -0.83 3.14; O 0.35 -0.42 -3.26"}, "hops": [{"top_eV": 0.44, "neighbours_at_the_top_Å": "O 2.06, O 2.41", "next_site_eV": 0.15, "neighbours_there_Å": "O 2.13", "guest_moves_Å": 3.6, "film's_largest_move_Å": 1.2, "lesser_sites_passed": 1}, {"top_eV": 0.48, "neighbours_at_the_top_Å": "O 2.18, Si 2.65", "next_site_eV": 0.34, "neighbours_there_Å": "O 2.14, O 2.19, Si 2.36", "guest_moves_Å": 3.7, "film's_largest_move_Å": 0.7, "lesser_sites_passed": 3}, {"top_eV": 0.42, "neighbours_at_the_top_Å": "O 2.16, O 2.43", "next_site_eV": 0.11, "neighbours_there_Å": "O 2.13", "guest_moves_Å": 3.4, "film's_largest_move_Å": 0.7, "lesser_sites_passed": 1}, {"top_eV": 0.2, "neighbours_at_the_top_Å": "none (the nearest is O at 2.85)", "next_site_eV": 0.11, "neighbours_there_Å": "O 2.14", "guest_moves_Å": 2.4, "film's_largest_move_Å": 0.2}, {"top_eV": 0.47, "neighbours_at_the_top_Å": "O 2.00", "next_site_eV": 0.34, "neighbours_there_Å": "O 2.06, O 2.27, O 2.27, Si 2.35", "guest_moves_Å": 2.1, "film's_largest_move_Å": 0.4}, {"top_eV": 0.4, "top_is": "a site with next to no barrier beside it", "neighbours_at_the_top_Å": "O 2.00, Si 2.35, O 2.49", "next_site_eV": 0.4, "neighbours_there_Å": "O 2.00, Si 2.35, O 2.49", "guest_moves_Å": 1.0, "film's_largest_move_Å": 0.2}], "film's_bonds_changed_at_the_end": {"made": {"Si–O": 1}}, "lasting_change_in_the_film_eV": 0.0}}, "cell 4": {"search": "220 pulls and 9 bands met 44 sites and 12 converged saddles, in 4,594 force calls, of which the last 3,685 gained little or nothing.", "r²SCAN": {"lowest_site": {"film's_bonds_changed": {"broken": {"Si–O": 1}}, "neighbours_Å": "O 1.80, Si 2.22, O 2.28, O 2.44", "guest's_Bader_charge_e": 0.55, "cell's_moment_μB": 1.0, "guest's_Hirshfeld_moment_μB": 0.52, "highest_filled_level": {"over_the_film's_valence_edge_eV": 2.29, "share_on_the_guest": 0.42}, "lowest_empty_level": {"over_the_film's_valence_edge_eV": 3.59, "share_on_the_guest": 0.53}, "film's_strain_energy_eV": 5.28, "atoms_within_3.6_Å_of_the_guest_xyz": "O 0.66 1.63 -0.42; Si 0.28 -1.08 -1.92; O -0.92 -0.56 2.01; O 1.55 -0.04 1.88; Si 0.37 -0.24 2.96; O -2.39 1.53 -1.28; O 1.85 -1.58 -1.97; Si 0.60 2.69 -1.59; Si -2.55 -0.30 2.03; O 0.28 -0.14 -3.28; O -2.77 1.16 1.35; O -0.81 -2.24 -2.32"}, "highest_top": {"distance_from_the_lowest_site_Å": 6.1, "film's_bonds_changed_since_then": {"made": {"Si–O": 1}}, "neighbours_Å": "O 2.28", "guest's_Bader_charge_e": 0.15, "cell's_moment_μB": 1.0, "guest's_Hirshfeld_moment_μB": 0.6, "highest_filled_level": {"over_the_film's_valence_edge_eV": 4.63, "share_on_the_guest": 0.63}, "lowest_empty_level": {"over_the_film's_valence_edge_eV": 5.64, "share_on_the_guest": 0.48}, "film's_strain_energy_eV": 0.06, "atoms_within_3.6_Å_of_the_guest_xyz": "O -0.50 2.02 -0.92; O 0.35 -2.72 -0.05; O 1.17 -1.31 2.25; O -0.64 0.29 -2.79; O 0.52 2.66 1.37; Si -0.66 3.02 0.35; Si -1.10 1.78 -2.40; Si 1.21 -2.64 1.32; O -2.30 -1.48 -2.05"}, "hops": [{"top_eV": 0.52, "neighbours_at_the_top_Å": "O 2.05, Si 2.24, O 2.25, O 2.37", "next_site_eV": 0.39, "neighbours_there_Å": "O 2.13, Si 2.42, O 2.51, O 2.55", "guest_moves_Å": 1.7, "film's_largest_move_Å": 1.0}, {"top_eV": 0.5, "neighbours_at_the_top_Å": "O 2.35, O 2.51", "next_site_eV": 0.36, "neighbours_there_Å": "O 2.17", "guest_moves_Å": 3.9, "film's_largest_move_Å": 0.7, "lesser_sites_passed": 3}, {"top_eV": 0.6, "neighbours_at_the_top_Å": "O 2.28", "next_site_eV": 0.31, "neighbours_there_Å": "O 2.10", "guest_moves_Å": 4.9, "film's_largest_move_Å": 0.1, "lesser_sites_passed": 1}, {"top_eV": 0.4, "neighbours_at_the_top_Å": "none (the nearest is O at 2.84)", "next_site_eV": 0.35, "neighbours_there_Å": "O 2.26", "guest_moves_Å": 3.1, "film's_largest_move_Å": 0.1}], "film's_bonds_changed_at_the_end": {"made": {"Si–O": 1}}, "lasting_change_in_the_film_eV": 0.0}}}, "run_times": ["further relaxations at one charge, in r²SCAN at the searches' cutoff, in our DFT code, 2 runs (109 atoms): 62 to 87 s each on one H200.", "a stretch of the search for hops, in r²SCAN at the searches' cutoff, in our DFT code, 4 runs (109 atoms): 743 to 1,028 s each on one H200.", "single points in r²SCAN, with the search for lower states, in our DFT code, 11 runs (108 to 109 atoms): 93 to 571 s each on 8 vCPUs (AMD EPYC).", "single points in r²SCAN, then r²SCAN+rVV10, then PBEsol, with the search for lower states, in our DFT code, 12 runs (109 atoms): 110 to 198 s each on 8 vCPUs (AMD EPYC).", "single points in HSE06, then DD-PBE0, with the search for lower states, in our DFT code, 12 runs (109 atoms): 26 to 47 s each on one H200.", "relaxations of the film with the guest taken out, in r²SCAN at the searches' cutoff, in our DFT code, 5 runs (108 atoms): 82 to 250 s each on 4 vCPUs (AMD EPYC, Intel Xeon).", "a stretch of the search for hops, in r²SCAN at the searches' cutoff, in our DFT code, 2 runs (109 atoms): 4 to 803 s each on one H100.", "bands that could complete a lower chain, in r²SCAN at the searches' cutoff, in our DFT code (109 atoms): 82 s on one H100.", "further relaxations at one charge, in r²SCAN at the searches' cutoff, in our DFT code, 2 runs (109 atoms): 76 to 94 s each on one H100."]}